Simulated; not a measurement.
{"formula": "Ba3Ga2ZrO8", "space_group": "P-3m1", "property": "phonon spectrum", "method": {"name": "harmonic phonons by finite displacements in r²SCAN", "program": "Our DFT code for the forces and phonopy 4.13 for the interpolation, with our own scripts for the force constants and sums", "known_error": "In our tests of r²SCAN, 11 of 136 crystals with a measured structure had an imaginary mode, and in 7 crystals whose lowest mode was at 20i to 73i cm⁻¹, VASP's lay within 9 cm⁻¹ of it."}, "notes": ["The force constants are from frozen waves at 4 distinct wavevectors, on a superlattice that is at least 11 Å across.", "The LO–TO splitting is from Born charges and ε∞ found by perturbation theory in our DFT code with r²SCAN.", "The optical frequencies at Γ are without the shift of the longitudinal modes.", "The zone's boundary is listed only where a wave doubles the cell.", "The dispersion's lines are in the reciprocal axes of the conventional cell, and run from Γ up to the wave that doubles the primitive cell. A point with * is interpolated, which is least sure for the lowest branches, and can make a real mode imaginary. At ζ = 0 the longitudinal modes have their shift for that direction.", "A negative frequency is an imaginary one.", "The remaining notes are on the crystal's structure and ground state.", "The gap in r²SCAN is typically 20 to 30% too narrow, by our tests."], "caution": "Some of these results are doubtful; see the notes after them.", "structure": {"cell": {"a": 5.83, "c": 7.465}, "sites": [["Ba", "1a", 0, 0, 0], ["Ba", "2d", "1/3", "2/3", 0.3352], ["Ga", "2d", "1/3", "2/3", 0.7774], ["Zr", "1b", 0, 0, 0.5], ["O", "2d", "1/3", "2/3", 0.0143], ["O", "6i", 0.1661, 0.8339, 0.6682]], "relaxed_in": "r²SCAN", "starting_structure": "a calculated one from the Alexandria database"}, "values": {"has_imaginary_modes": true, "most_imaginary_frequency_cm-1": -96, "most_imaginary_at": "A", "highest_frequency_cm-1": 822, "optical_frequencies_at_gamma_cm-1": [-95, -95, 84, 88, 88, 91, 91, 98, 116, 116, 130, 134, 134, 148, 171, 171, 193, 242, 242, 245, 281, 281, 282, 282, 284, 296, 296, 319, 341, 341, 394, 577, 577, 608, 608, 689, 740, 779, 804], "highest_longitudinal_frequency_at_gamma_cm-1": 821, "frequencies_at_zone_boundary_cm-1": {"A": [-96, -96, 40, 40, 75, 75, 96, 96, 109, 116, 125, 125, 126, 130, 130, 130, 141, 180, 180, 193, 231, 247, 247, 261, 261, 278, 282, 282, 305, 305, 340, 340, 375, 426, 577, 577, 608, 608, 723, 775, 799, 822], "M": [-74, -57, -35, 70, 79, 87, 89, 92, 93, 97, 114, 120, 138, 164, 169, 170, 182, 193, 198, 215, 223, 224, 239, 253, 260, 279, 283, 304, 307, 336, 341, 368, 389, 406, 574, 595, 610, 696, 706, 760, 762, 790], "L": [-61, -36, -33, 82, 86, 90, 94, 104, 104, 108, 112, 124, 129, 147, 168, 172, 190, 196, 204, 213, 218, 232, 242, 251, 266, 276, 276, 301, 316, 319, 332, 360, 395, 410, 573, 595, 611, 678, 693, 769, 786, 788]}, "dispersion_cm-1": {"(ζ, 0, 0)": {"ζ = 0": [-95, -44, 0, 0, 0, 84, 88, 91, 91, 98, 98, 116, 116, 130, 134, 148, 151, 171, 171, 193, 242, 245, 253, 281, 281, 282, 284, 296, 296, 319, 341, 341, 386, 394, 577, 608, 608, 689, 691, 740, 779, 804], "ζ = 1/4*": [-87, 26, 34, 43, 61, 70, 81, 96, 100, 101, 109, 127, 129, 143, 152, 155, 155, 184, 184, 216, 218, 233, 249, 261, 274, 279, 282, 302, 304, 321, 342, 368, 381, 400, 575, 602, 609, 692, 699, 745, 774, 798], "ζ = 1/2": [-74, -57, -35, 70, 79, 87, 89, 92, 93, 97, 114, 120, 138, 164, 169, 170, 182, 193, 198, 215, 223, 224, 239, 253, 260, 279, 283, 304, 307, 336, 341, 368, 389, 406, 574, 595, 610, 696, 706, 760, 762, 790]}, "(ζ, ζ, 0)": {"ζ = 0": [-95, -44, 0, 0, 0, 84, 88, 91, 91, 98, 98, 116, 116, 130, 134, 148, 151, 171, 171, 193, 242, 245, 253, 281, 281, 282, 284, 296, 296, 319, 341, 341, 386, 394, 577, 608, 608, 689, 691, 740, 779, 804], "ζ = 1/3*": [-93, -44, -44, 73, 89, 90, 90, 93, 93, 110, 128, 128, 150, 164, 164, 179, 181, 193, 193, 204, 204, 213, 256, 260, 260, 293, 293, 315, 315, 316, 335, 363, 400, 400, 589, 589, 598, 704, 704, 763, 763, 785], "ζ = 1/2": [-74, -57, -35, 70, 79, 87, 89, 92, 93, 97, 114, 120, 138, 164, 169, 170, 182, 193, 198, 215, 223, 224, 239, 253, 260, 279, 283, 304, 307, 336, 341, 368, 389, 406, 574, 595, 610, 696, 706, 760, 762, 790]}, "(0, 0, ζ)": {"ζ = 0": [-95, -95, 0, 0, 0, 88, 88, 91, 91, 98, 102, 116, 116, 130, 134, 134, 171, 171, 181, 193, 242, 242, 245, 281, 281, 282, 282, 284, 296, 296, 341, 341, 394, 417, 577, 577, 608, 608, 740, 754, 804, 821], "ζ = 1/4*": [-95, -95, 27, 27, 69, 81, 81, 94, 94, 108, 109, 120, 120, 130, 134, 134, 168, 175, 175, 193, 240, 244, 244, 270, 270, 280, 283, 283, 301, 301, 340, 340, 384, 423, 577, 577, 608, 608, 729, 767, 802, 821], "ζ = 1/2": [-96, -96, 40, 40, 75, 75, 96, 96, 109, 116, 125, 125, 126, 130, 130, 130, 141, 180, 180, 193, 231, 247, 247, 261, 261, 278, 282, 282, 305, 305, 340, 340, 375, 426, 577, 577, 608, 608, 723, 775, 799, 822]}}, "density_of_states": {"bin_width_cm-1": 50, "percent_of_modes": [2, 12, 14, 11, 9, 12, 8, 5, 2, 0, 0, 4, 4, 2, 2, 6, 0], "percent_imaginary": 5.6}, "mean_frequency_cm-1": null, "zero_point_energy_meV_per_atom": null, "vibrational_entropy_J_per_K_mol_atoms": null, "isochoric_heat_capacity_J_per_K_mol_atoms": null}, "ground_state": {"method": "r²SCAN", "program": "our DFT code", "energy_above_hull_meV_per_atom": 44, "magnetic_order": "none"}, "notes_on_the_results": {"notes": ["There are imaginary modes at 4 of the 4 wavevectors that were calculated. The lowest calculated mode is 96i cm⁻¹ at A. It has 67% of its kinetic energy on O and 33% on Ba, and moves the atoms mostly perpendicular to c. O moves furthest. So the crystal would distort at 0 K, unless zero-point motion prevents it. Heat can make such a structure stable, which harmonic phonons can't show.", "The sums over the modes don't count as values, since they need every mode to be real. With every imaginary mode, which is 5.6% of all, taken as a real one of the same size, the sums over the zone give a mean frequency of 287 cm⁻¹, a zero-point energy of 53.5 meV per atom, and at 298 K an entropy of 27.0 and a heat capacity of 20.5 J/(K·mol of atoms). The lowest gap in the spectrum runs from 426 to 573 cm⁻¹."]}, "run_times": {"this_property": ["Our DFT code, r²SCAN single point, 15 runs (14 atoms, 4×4×4 k-mesh): 7 to 25 s each on 4 vCPUs (AMD EPYC), summing to 4.2 min.", "Our DFT code, r²SCAN single point, 35 runs (28 atoms, 32 k-points): 10 to 17 s each on 16 vCPUs (AMD EPYC), summing to 7.4 min.", "Our DFT code, r²SCAN DFPT permittivity and Born charges with their ground state (14 atoms, 48 k-points, further k-points of its own for the field's response): 11 s on 16 vCPUs (AMD EPYC).", "phonopy, phonon spectrum and thermal properties from given force constants (14 atoms): 3 s on 4 vCPUs (AMD EPYC).", "phonopy, phonon density of states from given force constants (14 atoms): 2 s on 4 vCPUs (AMD EPYC).", "phonopy, phonon dispersion from given force constants (14 atoms): 2 s on 4 vCPUs (AMD EPYC).", "Together these used 2.3 vCPU-hours."]}}